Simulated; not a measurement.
{"formula": "TiMoS3", "space_group": "P2_1/m", "property": "orbital make-up of the electronic states", "method": {"name": "r²SCAN, with Löwdin's projections of the states", "program": "our DFT code", "known_error": "In our tests on 61 crystals, our DFT code and VASP agreed within 0.05 eV on a centre and 1 point on a share nine times in ten, but another choice of orbitals often changes a share by 10 to 60% of itself, and typically moves a centre by 0.1 eV, or by 0.3 for an early metal's d and 0.7 for a metal's p."}, "notes": ["Our DFT code projects the states on free atoms' orbitals, made orthogonal by Löwdin's method, and our own script averages over energy, so counts and shares are approximate.", "A shell's centre is the mean energy of the middle 80% of its filled states, over all its element's atoms, and its marks are the means around their 10% and 90% points. Its count includes its share of the bonds, so a formally empty shell has one too.", "Energies are from the Fermi level, and states are counted down to −17 eV. A shell may have gaps between its marks, so its centre is a mean and needn't be a level. Weight in a distant band can pull a mark far out, and the centre too.", "Densities of states are of both spins, and are converged to about 5%, except beside narrow peaks and in dips. Those at the Fermi level are averaged over about 0.1 eV, so beside a steep edge they take in its tail.", "The rest of the states lies in shells that aren't named, such as most elements' outer s, or in no orbital, as between the atoms. Most metals' empty p shells aren't projected on, so their neighbours' counts and shares take in part of that weight."], "values": {"filled_shells": {"Ti 3d": {"electrons_per_atom": 2.8, "centre_eV": -3.17, "lower_mark_eV": null, "upper_mark_eV": -0.3}, "Mo 4d": {"electrons_per_atom": 5.2, "centre_eV": -3.49, "lower_mark_eV": null, "upper_mark_eV": -0.8}, "S 3p": {"electrons_per_atom": 4.5, "centre_eV": -4.44, "lower_mark_eV": -6.5, "upper_mark_eV": -2.3}}, "states_at_the_fermi_level_per_eV_per_atom": 0.35, "mean_states_per_eV_per_atom_in_ranges_from_the_fermi_level": {"−1.5 to 0 eV": 0.37, "−0.3 to 0 eV": 0.39, "0 to 0.3 eV": 0.38, "0 to 1.5 eV": 0.73}, "shares_at_the_fermi_level_percent": {"Ti 3d": 57, "Mo 4d": 25, "S 3p": 13, "the rest": 5}, "states_at_the_fermi_level_per_eV_per_atom_of_its_element": {"Ti 3d": 1.02, "Mo 4d": 0.44, "S 3p": 0.077}}, "structure": {"cell": {"a": 6.137, "b": 3.286, "c": 8.738, "beta": 105.65}, "sites": [["Ti", "2e", 0.2387, 0.25, 0.4938], ["Mo", "2e", 0.3842, 0.25, 0.8766], ["S", "2e", 0.5205, 0.25, 0.3301], ["S", "2e", 0.7758, 0.25, 0.9915], ["S", "2e", 0.9968, 0.25, 0.6749]], "relaxed_in": "r²SCAN", "starting_structure": "a calculated one from the Materials Project"}, "ground_state": {"method": "r²SCAN", "program": "our DFT code", "energy_above_hull_meV_per_atom": 30, "magnetic_order": "none"}, "notes_on_the_results": {"notes": ["Part of Ti 3d lies far down, among the s bands, which pull its lower mark down to −8.3 eV, so that isn't given as a value.", "Part of Mo 4d lies far down, among the s bands, which pull its lower mark down to −8.3 eV, so that isn't given as a value.", "Within 1.5 eV of the Fermi level the density of states, per eV and atom and averaged over about 0.1 eV, is highest (1.21) at the upper end of that range. Within 1.5 eV of the Fermi level it is lowest (0.26) at −0.55 eV."]}, "run_times": {"this_property": ["Our DFT code, r²SCAN single point with density of states (10 atoms, 330 k-points, 1,760-point k-mesh for the density of states): 29 s on 16 vCPUs (AMD EPYC)."]}}